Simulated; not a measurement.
{"formula": "TaVP4", "space_group": "Cm", "property": "plasma frequency and Fermi velocity", "method": {"name": "r²SCAN", "program": "The DFT code and BoltzTraP2 26.3.1", "known_error": "In our tests on 28 metals, its plasma frequencies missed the measured ones by 13% in the median and were mostly too high, most of all in the magnets Fe and FeSn, at 1.7 and 2.6 times the measured."}, "notes": ["BoltzTraP2 interpolated the bands from 14037 irreducible k-points. The sums over the Fermi surface are at 300 K, without spin–orbit coupling. The plasma frequency is Drude's, unscreened. All electrons are taken to have one mean free path λ, which isn't calculated. Correlations that make electrons heavier are left out."], "caution": "Some of these results are doubtful; see the notes after them.", "values": {"plasma_frequency_eV": 1.04, "rms_fermi_velocity_1e5_m_per_s": 3.31, "resistivity_times_mean_free_path_1e-16_ohm_m2": 175, "lowest_plasma_frequency_eV": 0.61, "highest_plasma_frequency_eV": 1.44, "resistivity_times_mean_free_path_along_best_axis_1e-16_ohm_m2": 108, "resistivity_times_mean_free_path_along_worst_axis_1e-16_ohm_m2": 357}, "structure": {"cell": {"a": 8.641, "b": 3.205, "c": 7.362, "beta": 119.24}, "sites": [["Ta", "2a", 0, 0, 0], ["V", "2a", 0.3162, 0, 0.3992], ["P", "2a", 0.0138, 0, 0.6598], ["P", "2a", 0.2891, 0, 0.7146], ["P", "2a", 0.5641, 0, 0.307], ["P", "2a", 0.7625, 0, 0.1128]], "relaxed_in": "r²SCAN", "starting_structure": "a calculated one from the Open Quantum Materials Database"}, "ground_state": {"method": "r²SCAN", "program": "dft", "energy_above_hull_meV_per_atom": 23, "magnetic_order": "none"}, "notes_on_the_results": {"notes": ["The plasma frequency is 1.44 eV at 4° from the normal to the ab plane, 0.90 along b and 0.61 at 4° from a, with a root mean square of 1.04. On their own k-mesh, these sums have 0.056 states per eV and atom at the Fermi level.", "The resistivity times λ is 108 × 10⁻¹⁶ Ω m² normal to the ab plane, 198 along b and 357 along a, with a harmonic mean of 175.", "In this method it has few carriers, whose number rests on a slight overlap of the bands, so these figures are only rough."]}, "run_times": {"this_property": ["r²SCAN single point with band energies (6 atoms, 480 k-points, bands at 224 k-points): 18 s on 4 vCPUs (AMD EPYC).", "r²SCAN single point with band energies, 13 runs (6 atoms, 480 k-points): from 8 s (bands at 599 k-points) to 27 s (bands at 2,808 k-points) on 16 vCPUs (AMD EPYC), summing to 3.5 min.", "BoltzTraP2, band interpolation and Boltzmann transport, 3 runs (6 atoms, 3 bands): from 3 s (224 irreducible k-points) to 15 s (1,691 irreducible k-points) on 4 vCPUs (AMD EPYC), summing to 22 s.", "BoltzTraP2, band interpolation and Boltzmann transport, 2 runs (6 atoms, 3 bands): 74 s (4,912 irreducible k-points) and 14 min (14,037 irreducible k-points) on 32 vCPUs.", "Together these used 8.9 vCPU-hours."]}}